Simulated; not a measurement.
{"property": "local vibrational modes of a defect", "host": "germanium", "formula": "Ge", "defect": "In on a site of Ge paired with P on a site of Ge", "symbol": "In_Ge–P_Ge", "charge": "0", "space_group_of_the_host": "Fd-3m", "series": ["Local modes of P on a site of Ge paired with another defect, in germanium", "Local modes of In_Ge–P_Ge in germanium, by charge", "Local modes of In_Ge–P_Ge(0) across hosts"], "method": "Every value is calculated by DFT, and not measured, in the plane-wave PAW program VASP 6.6.1, and is in the meta-GGA r²SCAN unless it's under another method's name. The cell has 64 sites, on the measured lattice (at 298 K, doi:10.1107/S0021889875010965), with a shifted 2×2×2 k-mesh, a cutoff of 500 eV and the PAW files Ge_d, In_d and P_GW. Each run began with a rough one in PBEsol. The form and spin that it starts from were the lowest at this charge in HSE06, in a search of many sites, shapes and spins in our DFT code, on an earlier build, in which this charge is stable for some Fermi levels. That leaves out states whose carrier spreads into the host's bands. Such a search misses a lower form in about 4% of cases. r²SCAN relaxed that start, and moved the light atom (P#1) by ±0.02 Å along three axes. The other force constants began as the perfect supercell's in r²SCAN, with guessed springs for new bonds. Those that a local mode needs were then calculated, by further moves along it, until at least 95% of it lay along calculated moves. That analysis is by our own code. To compare methods, r²SCAN, the screened hybrid HSE06 and the GGAs PBEsol and RPBE were each set to relax the defect in a cell of 64 sites with one k-point, and to move it there along the highest of those modes, up to three (only the highest of a degenerate set), allowing for a small change in their shape. All keep that one lattice. Each method's own would change its values. There is no dispersion term, spin–orbit coupling, temperature or zero-point expansion of the lattice.", "lab_check": "For modes of heavier atoms, r²SCAN passed a check against 45 measured lines in semiconductors, with none in an oxide. It found no mode for one. Its harmonic values of the rest were 2.0% off on average and 9% at worst, and its changes between defects in one host were 8% off, with the right sign in 269 of the 270 that were over 3%. HSE06 was about 2% off, and PBEsol and RPBE 3 to 4% too low. Over both H and heavier atoms, 45 isotope shifts were 4.6% off. Most of the measured lines were read in abstracts, reviews and tables, and no mode in a gap of the host's bands was among them.", "known_error": "No larger cell was tried in this host. In silicon, a cell of this size with this k-mesh mostly gave wavenumbers up to 3% lower than one of 216 sites, and another structure for H beside Pt or Ag. Harder PAW files at 950 eV changed 115 defects' modes by 0.5% on average and 7% at most. Moving every atom changed three defects' by at most 0.2%. A mode near a band's edge can count as local in one cell and not in another, and one can be missed if it's weakly localised, above all in a gap, or if it lies mostly on a displaced neighbour. Under 1,000 cm⁻¹ HSE06's values, which come from its forces, are now and then rough. ", "definitions": "A local mode here lies outside the perfect crystal's phonon bands (over 1% above their top, or in a gap and 2.5% clear of them), and has at least 30% of its kinetic energy on the light atoms and their neighbours. The defect's other atoms may have modes of their own, which are given apart, and only where they were calculated and lie over 2% above the bands. The point group is that of the atoms within about 3 Å of the defect, to 0.05 Å. Modes that it makes degenerate are given as one, at their mean, since the cell's shape and its k-points can split them, and can lower the point group too. Wavenumbers are harmonic unless they're called anharmonic, and are for each element's commonest isotope. Whether a mode shows in infrared absorption or Raman scattering isn't calculated. A light atom's force constants and own wavenumbers are with every other atom held, along its three principal axes, and aren't lines of a spectrum. Its quartiles are those of the wavenumbers among which its kinetic energy along that axis is shared once all atoms move. Inside the host's bands these are rough, since they rest mostly on the perfect crystal's force constants, and are no sharp lines. A small v is a vacancy.", "structure_in_r²SCAN": {"shape": "One In lies on a 4-fold site of Ge, with 1 P at 2.56 Å and 3 Ge at 2.56 Å. One P lies on a 4-fold site of Ge, with 3 Ge at 2.39 Å and 1 In at 2.56 Å. Those two atoms are 2.56 Å apart.", "point_group": "C3v", "atoms_Å": {"P#1": "0.000 0.000 0.000", "Ge#2": "-1.337 -1.337 1.460", "Ge#3": "1.460 -1.337 -1.337", "Ge#4": "-1.337 1.461 -1.337", "In#5": "1.476 1.476 1.478"}, "largest_force_left_eV/Å": 0.008}, "electrons_in_r²SCAN": {"net_spin_μB": 0, "least_gap_within_one_spin_at_the_k_point_eV": 0.79, "energies_of_other_net_spins_above_it_unrelaxed_with_64_sites_and_one_k_point_eV": {"2 μB": 0.79}}, "top_of_the_host's_phonon_bands_in_r²SCAN": "297 cm⁻¹, from the force constants of a perfect cell of 216 sites.", "local_modes": [{"r²SCAN_wavenumber_cm⁻¹": 346, "degeneracy": 2, "split_in_this_cell_into_cm⁻¹": [346, 346], "lies": "17% above the host's phonon bands", "shares_of_its_kinetic_energy": {"P#1": 0.78, "Ge#3": 0.07, "Ge#4": 0.07, "Ge#2": 0.07}, "by_method_with_64_sites_and_one_k_point_cm⁻¹": {"r²SCAN": 348, "HSE06": 358, "PBEsol": 341, "RPBE": 350}, "methods'_range_as_%_of_their_mean": 4.9}, {"r²SCAN_wavenumber_cm⁻¹": 337, "degeneracy": 1, "lies": "13% above the host's phonon bands", "shares_of_its_kinetic_energy": {"P#1": 0.8, "In#5": 0.06, "Ge#2": 0.03, "Ge#3": 0.03, "Ge#4": 0.03}, "moves_for_a_longest_of_1": {"P#1": "-0.58 -0.58 -0.57", "Ge#2": "0.09 0.09 0.01", "Ge#3": "0.01 0.09 0.09", "Ge#4": "0.09 0.01 0.09", "In#5": "0.08 0.08 0.08"}, "changes_of_bonds_with_those_moves": {"P#1–Ge#3": -0.38, "P#1–Ge#4": -0.38, "P#1–Ge#2": -0.39, "P#1–In#5": 1.14}, "direction_of_P#1's_move": "0° from a ⟨111⟩ direction", "by_method_with_64_sites_and_one_k_point_cm⁻¹": {"r²SCAN": 337, "HSE06": 346, "PBEsol": 333, "RPBE": 339}, "methods'_range_as_%_of_their_mean": 3.8}], "light_atoms_in_r²SCAN": [{"atom": "P#1", "neighbours_Å": {"Ge#3": 2.39, "Ge#4": 2.39, "Ge#2": 2.39, "In#5": 2.558}, "principal_axes": [{"axis": "0.64 -0.76 0.13", "force_constant_eV/Å²": 11.3, "own_wavenumber_cm⁻¹": 315, "quartiles_cm⁻¹": [350, 350, 350]}, {"axis": "0.49 0.27 -0.83", "force_constant_eV/Å²": 11.3, "own_wavenumber_cm⁻¹": 315, "quartiles_cm⁻¹": [350, 350, 350]}, {"axis": "-0.60 -0.59 -0.54", "force_constant_eV/Å²": 11.2, "own_wavenumber_cm⁻¹": 313, "quartiles_cm⁻¹": [340, 340, 340]}]}], "bonds_by_method_with_64_sites_and_one_k_point_Å": {"mean from P#1 to Ge#3, Ge#4 and Ge#2": {"r²SCAN": 2.39, "HSE06": 2.387, "PBEsol": 2.389, "RPBE": 2.387}}, "host_crystal": {"primitive_cell_Å": ["0.0000 2.8289 -2.8289", "-2.8285 -2.8288 0.0000", "0.0000 2.8289 2.8289"], "supercell_matrices": {"64 sites": [[2, 4, 2], [2, 0, 2], [2, 0, -2]]}}, "run_times": ["r²SCAN relaxation, force constants and local modes, in VASP, in the small cell, on a 2×2×2 k-mesh (64 atoms): 3,520 s on 32 vCPUs (AMD EPYC).", "r²SCAN relaxation and displacements, in VASP, in the small cell (64 atoms): 1,095 s on 16 vCPUs (Intel Xeon).", "HSE06 relaxation and displacements, in VASP, in the small cell (64 atoms): 2,957 s on 32 vCPUs (Intel Xeon).", "PBEsol relaxation and displacements, in VASP, in the small cell (64 atoms): 573 s on 16 vCPUs (AMD EPYC).", "RPBE relaxation and displacements, in VASP, in the small cell (64 atoms): 481 s on 16 vCPUs (AMD EPYC).", "r²SCAN single point at another spin, in VASP, in the small cell (64 atoms): 241 s on 32 vCPUs (AMD EPYC)."]}